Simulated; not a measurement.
{"formula": "ScMoO4F", "space_group": "C2/m", "property": "orbital make-up of the electronic states", "method": {"name": "r²SCAN, with Löwdin's projections of the states", "program": "our DFT code", "known_error": "In our tests on 61 crystals, our DFT code and VASP agreed within 0.05 eV on a centre and 1 point on a share nine times in ten, but another choice of orbitals often changes a share by 10 to 60% of itself, and typically moves a centre by 0.1 eV, or by 0.3 for an early metal's d and 0.7 for a metal's p."}, "notes": ["Our DFT code projects the states on free atoms' orbitals, made orthogonal by Löwdin's method, and our own script averages over energy, so counts and shares are approximate.", "A shell's centre is the mean energy of the middle 80% of its filled states, over all its element's atoms, and its marks are the means around their 10% and 90% points. Its count includes its share of the bonds, so a formally empty shell has one too.", "What a shell has below the lowest energy that is counted, as in the 2s bands of N, O and F, is left out, so its count can be short.", "Energies are from the valence-band top, and states are counted down to −12 eV. A shell may have gaps between its marks, so its centre is a mean and needn't be a level. Weight in a distant band can pull a mark far out, and the centre too.", "The shares of the highest filled and the lowest empty state are means over any states that are degenerate with them. Those within 0.3 eV can differ, since a flatter band nearby can outweigh that state.", "The rest of the states lies in shells that aren't named, such as most elements' outer s, or in no orbital, as between the atoms. Most metals' empty p shells aren't projected on, so their neighbours' counts and shares take in part of that weight.", "The d shell of Sc is wide enough to take in part of the neighbours' states, so its weight in the filled states can be too high.", "The remaining notes are on the crystal's structure and ground state.", "In a wide-gap oxide of Ti, V, Nb, Ta, Mo or W, the gap in r²SCAN is typically 0 to 15% below the measured edge of absorption, by our tests."], "caution": "The crystal's structure or ground state is in some doubt; see the notes after the results.", "values": {"filled_shells": {"Sc 3d": {"electrons_per_atom": 1.1, "centre_eV": -2.73, "lower_mark_eV": -4.0, "upper_mark_eV": -0.9}, "Mo 4d": {"electrons_per_atom": 3.4, "centre_eV": -3.48, "lower_mark_eV": -4.1, "upper_mark_eV": -2.6}, "O 2p": {"electrons_per_atom": 4.8, "centre_eV": -1.75, "lower_mark_eV": -3.9, "upper_mark_eV": -0.3}, "F 2p": {"electrons_per_atom": 5.6, "centre_eV": -2.53, "lower_mark_eV": -3.5, "upper_mark_eV": -1.5}}, "shares_within_0.3_eV_of_the_valence_band_top_percent": {"O 2p": 96, "F 2p": 2, "Sc 3d": 1, "the rest": 1}, "shares_within_0.3_eV_of_the_conduction_band_bottom_percent": {"Mo 4d": 47, "Sc 3d": 25, "O 2p": 23, "F 2p": 1, "the rest": 3}, "shares_of_the_highest_filled_state_percent": {"O 2p": 97, "F 2p": 1, "Sc 3d": 1, "the rest": 1}, "shares_of_the_lowest_empty_state_percent": {"Mo 4d": 47, "Sc 3d": 28, "O 2p": 19, "F 2p": 3, "the rest": 3}}, "structure": {"cell": {"a": 9.131, "b": 7.046, "c": 8.259, "beta": 118.76}, "sites": [["Sc", "4i", 0.178, 0, 0.1868], ["Mo", "4i", 0.3645, 0, 0.7054], ["O", "4i", 0.2321, 0, 0.464], ["O", "4i", 0.4257, 0, 0.2482], ["O", "8j", 0.1734, 0.296, 0.1975], ["F", "4i", 0.0756, 0, 0.9075]], "relaxed_in": "r²SCAN", "starting_structure": "a calculated one from the Open Quantum Materials Database"}, "ground_state": {"method": "r²SCAN", "program": "our DFT code", "energy_above_hull_meV_per_atom": 19, "magnetic_order": "none"}, "notes_on_the_results": {"notes": ["The remaining notes are on the crystal's structure and ground state.", "The crystal's relaxation moved far from the starting structure."]}, "run_times": {"this_property": ["Our DFT code, r²SCAN single point with density of states (14 atoms, 5×5×5 k-mesh, 11×11×11 k-mesh for the density of states): 36 s on 16 vCPUs (AMD EPYC)."]}}